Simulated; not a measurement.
{"formula": "K2Te", "space_group": "Fm-3m", "property": "band gap", "method": {"name": "HSE06, without phonons or spin–orbit coupling, but for the values that name the coupling", "program": "dft", "known_error": "In our tests on 150 semiconductors to which it gave 1 to 4 eV, HSE06 missed the measured gap by 0.3 eV on average, and was up to about 1 eV too narrow in ionic ones."}, "notes": ["The change that spin–orbit coupling makes to the gap is from HSE06 made self-consistent with it.", "In our tests on 16 gaps under 4 eV, HSE06 with the coupling was 0.2 eV narrower than measured on average, and it can be 1 eV narrower in an ionic crystal."], "values": {"band_gap_eV": 3.0, "gap_type": "indirect", "valence_top_at": "L", "conduction_bottom_at": "Γ", "least_direct_gap_eV": 3.05, "least_direct_gap_at": "Γ", "band_gap_with_spin_orbit_eV": 2.77, "least_direct_gap_with_spin_orbit_eV": 2.82}, "structure": {"cell": {"a": 8.12}, "sites": [["K", "8c", 0.25, 0.25, 0.25], ["Te", "4a", 0, 0, 0]], "relaxed_in": "r²SCAN+rVV10", "starting_structure": "a measured one from the Crystallography Open Database"}, "ground_state": {"method": "r²SCAN+rVV10", "program": "dft", "energy_above_hull_meV_per_atom": 0, "band_gap_eV": 2.54, "band_gap_with_spin_orbit_eV": 2.33, "magnetic_order": "none"}, "run_times": {"this_property": ["HSE06 single point with band energies, 2 runs (3 atoms, bands at 1 k-point): 6 s (4×4×4 k-mesh) and 6 s (3×3×3 k-mesh) on 16 vCPUs (AMD EPYC).", "HSE06+SOC single point with band energies (3 atoms, 3×3×3 k-mesh, bands at 1 k-point): 12 s on 16 vCPUs (AMD EPYC).", "Together these used 6.4 vCPU-minutes."]}}